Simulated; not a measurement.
{"film": "amorphous In–Ga–Zn oxide (In:Ga:Zn = 1:1:4)", "defect": "an oxygen vacancy", "method": "Plane-wave PAW DFT in VASP 6.6.1, with the potentials In_d, Ga_d_GW, Zn, O and H, at 450 eV, in a periodic amorphous cell of about 72 metal atoms, made self-consistent at the one k-point (¼, ¼, ¼). Each run begins with a rough one in PBEsol, which in a charged cell gives a BRMIX warning, as it starts from neutral atoms. Every run is a single point at a structure that r²SCAN relaxed in our DFT code, in a cell that a learned potential had quenched. A defect's structure is a minimum from a search about one site. It needn't be the lowest there, nor its charge the stable one. The cell has one defect for about 100 O, and a uniform background cancels any charge. Its O are matched to the perfect film's by the least movement, which also names any vacant site, and a distance from the defect is from the nearest of that site and its H. r²SCAN and LAK are meta-GGAs, and HSE06 is a screened hybrid. A quadrupole coupling, as NMR sees it, is C_Q = eQV_zz/h, where V_zz is the largest principal value in size of the electric field gradient at the nucleus, with the atoms at rest and no spin. η is that tensor's asymmetry, from 0 to 1, and near 1 the sign of C_Q means little. Q is 2.85783 for ²H, −25.58 for ¹⁷O, 772 for ¹¹⁵In, 107 for ⁷¹Ga and 122 for ⁶⁷Zn, in mb (Pyykkö, Mol. Phys. 116, 1328, 2018), the last good to 8%. The cores are frozen, so their polarisation is left out. The atoms described are any H, any hydroxyl's O, the nearest metal to any H on metal and, where electrons are trapped, the nearby metal or pair of metals whose spheres gain most s electrons in r²SCAN. Beside an H, those must also match the metals that hold the electrons in our DFT code. If that leaves no O or no metal, the most changed one is added, which is that within 4 Å whose 1s level the defect moves most, up or down. In, Ga and Zn count as bonded to O within 2.65, 2.35 and 2.5 Å, and to H within 2.45, 2.2 and 2.25, and H to O within 1.3.", "film's_making": "The film is modelled by 6 cubic, periodic and stoichiometric cells of 156 atoms, with no surface and no hydrogen of their own. A learned potential cooled each from a melt, at 10 K/ps from 1,900 to 700 K, at no pressure. 2 more of this film's cells were dropped for beginning to crystallise. r²SCAN relaxed the cells to zero pressure, though a cube keeps a shear stress of about 1 GPa, and aged them: it put a vacancy (neutral, and +2) or a proton at each O, or a hydride beside each metal atom, relaxed, undid that and relaxed again, and kept any form that was over 0.04 eV lower with no O–O or metal–metal bond. A wider search can still find lower ones. A sputtered or ALD film isn't made so, and its structure may differ.", "known_errors": "Against PySCF's r²SCAN with all electrons in 11 small molecules, the gradients at In, Ga and Zn were on average 10 to 12% too small with the usual potentials, and 2 to 4% with semicore ones, which free the next s and p shells. With either they were about 4% too small at O, and 3% too large at H. In four cells of amorphous InGaZnO₄, semicore potentials raised In's by 10%, Ga's by 9% and Zn's by 4%. No value here is corrected for that. In five defects' cells with the usual potentials, a cutoff of 600 eV or four k-points moved an element's in r²SCAN by under 1% on average. No larger cell was tried, and no second code has repeated a film.", "lab_check": "Against seven measured couplings of Zn, Ga and O in crystalline oxides and hydroxides, r²SCAN's median miss was 20%, which misses our bar of 15%, LAK's 20% and HSE06's 18%. r²SCAN's were 20 to 26% too small at three Ga, 43% at the one Zn, and up to 17% too large at three O. With semicore potentials, which we tried afterwards, its median miss was 18%. We found none at In or H, or in a film.", "series": "Quadrupole couplings: oxygen vacancies in amorphous In–Ga–Zn oxide (In:Ga:Zn = 1:1:4)", "cell": {"name": "cell 2, site 110", "atoms_with_no_defect": "In12 Ga12 Zn48 O84", "side_Å": 12.43, "film's_density_g/cm³": 5.7}, "charge": "0", "metals_about_the_vacant_site_in_the_perfect_film": "Zn4", "atoms_within_4_Å_of_the_defect_or_described_below,_by_their_numbers_in_this_cell,_xyz_in_Å": "the vacant site: 0.00 0.00 0.00; Zn 66: -0.09 -0.59 1.56; Zn 34: 1.85 0.26 0.14; Zn 27: 0.37 -1.73 -0.78; O 115: 0.46 -2.59 1.05; O 72: 1.98 2.03 -0.80; Zn 68: -2.71 0.91 -0.98; O 87: -1.28 2.01 -1.88; O 117: -1.84 -1.37 2.02; O 142: 0.30 0.18 3.39; In 9: 0.72 2.17 -2.57; O 101: -0.95 -2.67 -1.95; O 76: 2.84 0.88 1.79; O 148: 1.72 -2.13 -2.15; O 90: 3.45 -0.55 -0.82; Zn 56: 1.55 1.70 2.97; Zn 60: -1.29 -3.26 1.48; O 119: 0.58 3.17 2.03; O 103: -2.94 2.48 0.24; O 102: -3.92 -0.28 -0.03; Zn 40: 1.92 3.42 0.57; In 7: -1.56 3.26 1.69", "about_this_form": ["A wider search in r²SCAN has since found a lower form at this site and charge.", "In r²SCAN this form's highest filled level lies 0.3 to 0.7 eV under the conduction edge. ", "The perfect film here is a lower form of the cell, to which the search for this defect led."], "nuclei": [{"nucleus": "¹⁷O of atom 115", "is": "the most changed O within 4 Å", "neighbours_(and_how_many_O_each_metal_has)": "Zn at 1.91 Å (4 O), Zn at 1.93 Å (4 O), Zn at 2.02 Å (3 O), Zn at 2.14 Å (3 O)", "from_the_defect_Å": 2.83, "in_the_perfect_film": "Zn at 1.93 Å (4 O), Zn at 1.95 Å (4 O), Zn at 2.02 Å (4 O), Zn at 2.07 Å (4 O)", "moved_from_there_Å": 0.12, "in_the_perfect_film_in_r²SCAN": {"C_Q_MHz": -1.84, "η": 0.71}, "C_Q_MHz": {"r²SCAN": 2.39, "LAK": 2.14, "HSE06": 2.51}, "η": {"r²SCAN": 0.88, "LAK": 0.9, "HSE06": 0.85}}, {"nucleus": "⁶⁷Zn of atom 34", "is": "a metal with a share of the trapped electrons", "neighbours": "O at 2.01, 2.02 and 2.04 Å; nearest metal Zn at 2.55 Å", "from_the_defect_Å": 1.87, "in_the_perfect_film": "O at 1.97, 1.98, 1.98 and 2.00 Å; nearest metal Zn at 2.97 Å", "moved_from_there_Å": 0.21, "s_electrons_gained_in_r²SCAN": 0.07, "in_the_perfect_film_in_r²SCAN": {"C_Q_MHz": -6.8, "η": 0.65}, "C_Q_MHz": {"r²SCAN": -10.1, "LAK": -11.1, "HSE06": -11.7}, "η": {"r²SCAN": 0.33, "LAK": 0.3, "HSE06": 0.26}}, {"nucleus": "⁶⁷Zn of atom 66", "is": "a metal with a share of the trapped electrons", "neighbours": "O at 1.97, 2.02 and 2.14 Å; nearest metal Zn at 2.55 Å", "from_the_defect_Å": 1.67, "in_the_perfect_film": "O at 1.92, 1.95, 1.97 and 2.07 Å; nearest metal Zn at 2.87 Å", "moved_from_there_Å": 0.3, "s_electrons_gained_in_r²SCAN": 0.04, "in_the_perfect_film_in_r²SCAN": {"C_Q_MHz": 21.8, "η": 0.68}, "C_Q_MHz": {"r²SCAN": 22.8, "LAK": 23.5, "HSE06": 23.5}, "η": {"r²SCAN": 0.46, "LAK": 0.49, "HSE06": 0.5}}], "other_atoms_within_4_Å": {"columns": "the atom (and its neighbours), its distance from the defect in Å, C_Q in MHz in the perfect film in r²SCAN, the same here in r²SCAN, LAK and HSE06, and η here in r²SCAN", "rows": ["Zn 27 (3 O, was 4 O) 1.94 -18.1 18.7 18.8 -19.3 0.97", "O 72 (InZn3) 2.95 1.62 1.56 1.56 1.63 0.79", "Zn 68 (5 O, was 4 O) 3.02 29.3 38.5 39.4 38.9 0.29", "O 87 (InZn3) 3.04 2.40 3.50 3.31 3.64 0.60", "O 117 (GaZn3) 3.05 1.62 -1.48 -1.34 -1.60 0.54", "O 142 (InZn3) 3.41 -2.91 -2.93 -2.81 -3.05 0.99", "In 9 (5 O) 3.44 231 208 204 222 0.74", "O 101 (GaZn3) 3.44 3.93 3.37 3.19 3.47 0.44", "O 76 (Zn4) 3.47 2.48 -2.30 -2.21 -2.40 0.98", "O 148 (Zn3) 3.48 3.15 2.49 2.28 2.54 0.82", "O 90 (Zn4) 3.59 -1.75 -1.29 1.26 -1.29 0.95", "Zn 56 (4 O) 3.75 18.9 18.4 18.9 18.9 0.75", "Zn 60 (4 O) 3.80 -22.0 -22.1 -22.4 -23.1 0.56", "O 119 (InZn3) 3.81 -2.91 -2.91 -2.75 -3.10 0.59", "O 103 (In2Zn2) 3.86 -3.17 -2.78 -2.61 -3.01 0.29", "O 102 (GaZn2) 3.93 4.31 -2.70 -2.48 -2.86 0.72", "Zn 40 (4 O) 3.96 22.5 23.1 23.5 23.3 0.28", "In 7 (5 O) 3.99 -140 -182 -180 -193 0.88"]}, "run_times": ["r²SCAN ground state, with core levels and field gradients, in VASP, 2 runs (155 to 156 atoms): 457 to 546 s each on 16 vCPUs (AMD EPYC).", "LAK ground state, with core levels and field gradients, in VASP (155 atoms): 703 s on 16 vCPUs (Intel Xeon).", "HSE06 ground state, with core levels and field gradients, in VASP (155 atoms): 3,241 s on 16 vCPUs (AMD EPYC)."]}